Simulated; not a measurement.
{"formula": "MgZnPdO4", "space_group": "Imma", "property": "relaxed structure and formation energy", "method": {"name": "r²SCAN", "program": "dft", "known_error": "On oxides and halides in our tests, it missed measured formation enthalpies by 0.07 eV per atom and volumes by 1% on average. Its competing phases and elements may have used any of our builds. Put on one zero, their energies agreed within 0.13 meV per atom in nine of ten, but about one magnetic run in fifty ended in another state."}, "notes": ["A learned potential took the relaxation's first steps, and DFT finished it. No distortion of lower symmetry was looked for, except any that an order of spins or orbitals brings, so the crystal may be unstable against one.", "The hull is built from a list of measured and predicted phases of these elements, in the same method. Most of those were relaxed by a learned potential and then loosely by DFT, which in a few left the potential's cell as it was.", "In our tests the cohesive energies of 22 transition metals missed by 0.4 eV per atom on average, and a compound carries its elements' errors in proportion.", "A label such as O1 counts that element's sites, in the structure's order.", "Our list of phases has no other structure of this formula, so none was compared.", "The gap of an oxide of Zn, Cd, In or tetravalent Sn in r²SCAN is often half the real one."], "structure": {"cell": {"a": 5.909, "b": 6.044, "c": 8.466}, "sites": [["Mg", "4c", 0.25, 0.25, 0.25], ["Zn", "4e", 0, 0.25, 0.6468], ["Pd", "4a", 0, 0, 0], ["O", "8h", 0, 0.0209, 0.2368], ["O", "8i", 0.2274, 0.25, 0.0026]], "relaxed_in": "r²SCAN", "before_relaxation": {"source": "a calculated one from the Alexandria database", "space_group": "Imma", "cell": {"a": 5.995, "b": 6.142, "c": 8.597}, "sites": [["Mg", "4c", 0.25, 0.25, 0.25], ["Zn", "4e", 0, 0.25, 0.6489], ["Pd", "4a", 0, 0, 0], ["O", "8h", 0, 0.0223, 0.2371], ["O", "8i", 0.2278, 0.25, 0.0032]]}}, "values": {"formation_energy_eV_per_atom": -1.588, "energy_above_hull_meV_per_atom": 0, "cohesive_energy_eV_per_atom": 4.25, "band_gap_eV": 1.06, "gap_is_direct": true, "least_direct_gap_eV": 1.06, "density_g_per_cm3": 5.71, "volume_Å3_per_atom": 10.8, "magnetic_order": "none", "dimensions_of_bonding": 3, "is_polar": false, "nearest_neighbours_Å": {"Zn–O": 1.91, "Pd–O": 2.01, "Mg–O": 2.03}, "neighbours": {"Mg": "6 O (4 at 2.03 and 2 at 2.10 Å) [MgO₆ octahedron, angles 84 to 96°]", "Zn": "4 O (2 at 1.91 and 2 at 2.05 Å) [ZnO₄ tetrahedron, angles 104 to 118°]", "Pd": "6 O (2 at 2.01 and 4 at 2.02 Å) [PdO₆ octahedron, angles 83 to 97°]", "O1": "1 Zn at 1.91 Å, 1 Pd at 2.01 Å and 2 Mg at 2.03 Å", "O2": "2 Pd at 2.02 Å, 1 Zn at 2.05 Å and 1 Mg at 2.10 Å"}, "shortest_distances_of_other_pairs_Å": {"Mg–Mg": 2.95, "Mg–Pd": 2.99, "Pd–Pd": 3.02, "Zn–Pd": 3.35, "Zn–Zn": 3.43, "Mg–Zn": 3.48}, "lowest_mixture_of_other_formulas": [{"formula": "Mg2PdO4", "space_group": "Cmmm", "share_of_atoms": 0.5, "formation_energy_eV_per_atom": -1.952, "structure_is_by_analogy": true}, {"formula": "Zn2PdO4", "space_group": "P4_122", "share_of_atoms": 0.5, "formation_energy_eV_per_atom": -1.18, "structure_is_from": "Alexandria"}], "energy_above_that_mixture_meV_per_atom": -22}, "notes_on_the_results": {"notes": ["Through its 6 O, Mg shares edges with 2 Mg and 4 Pd, and corners with 6 Zn. Through its 4 O, Zn shares corners with 6 Mg and 6 Pd. Through its 6 O, Pd shares edges with 4 Mg and 2 Pd, and corners with 6 Zn.", "The formation energy is relative to hcp Mg, hcp Zn, fcc Pd (ferromagnetic in r²SCAN, unlike the real metal; the moments lower that metal by about 10 meV per Pd atom) and O₂ molecules.", "The relaxed crystal is itself among the listed phases, one from Alexandria.", "No moments survive from a start with parallel spins.", "The band gap is direct, at the zone-boundary point k = (0, 0, 1). Here k is in the reciprocal axes of the conventional cell."]}, "run_times": {"relaxation_and_ground_state": ["The learned potential PET-MAD, first guess at the structure, which DFT may not use (14 atoms): 15 s on 4 vCPUs (AMD EPYC).", "r²SCAN single point, 2 runs (14 atoms): 14 s (288 k-points) and 15 s (4×4×4 k-mesh, spin-polarised) on 4 vCPUs (AMD EPYC).", "r²SCAN relaxation (14 atoms, 4×4×4 k-mesh, 5 steps): 13 s on 4 vCPUs (AMD EPYC).", "r²SCAN single point with band energies, 3 runs (14 atoms, 4×4×4 k-mesh): from 10 s (bands at 31 k-points) to 14 s (bands at 92 k-points) on 4 vCPUs (AMD EPYC), summing to 36 s.", "Together these used 6.2 vCPU-minutes."]}}